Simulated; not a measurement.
{"formula": "LaAlNpO6", "space_group": "P-31c", "property": "magnetic ground state among collinear orders", "method": {"name": "r²SCAN", "program": "dft", "known_error": "On compounds of Ce, Yb and the actinides in our tests, it told rightly whether a magnet has a net moment or is an antiferromagnet in 29 of 41, and gave moments to 30 of 43 that have no magnetic order."}, "notes": ["The moments are spins alone, and a site's is that within a sphere whose radius is about 0.4 of its atom's shortest bond.", "The values with spin–orbit coupling rest on a further run, with no atom moved and the spins started along c. All the others leave it out. A small change in an actinide's spin doesn't show that the coupling matters little.", "A partly filled 5f shell has several states in r²SCAN, and a calculation can end in one that is up to 0.1 eV per atom above the lowest, with another gap and another ranking of the magnetic orders.", "The moments on neptunium are the spins alone, without the orbital moment, which opposes the spin and is usually as large or larger. The real moments on neptunium, and their order, may be quite different, or they may vanish.", "r²SCAN puts the filled 5f levels of neptunium too high and the empty ones too low, so the real gap may be much wider than r²SCAN's, as it was by 1.5 to 2 eV in our tests of three dioxides.", "With spin–orbit coupling a gap in r²SCAN is usually too narrow, so it needn't be nearer the real one than the gap without."], "caution": "Some of these results are doubtful; see the notes after them.", "structure": {"cell": {"a": 5.253, "c": 10.439}, "sites": [["La", "2b", 0, 0, 0], ["Al", "2c", "1/3", "2/3", 0.25], ["Np", "2d", "2/3", "1/3", 0.25], ["O", "12i", 0.0195, 0.3752, 0.1461]], "relaxed_in": "r²SCAN", "starting_structure": "a calculated one from the Alexandria database"}, "values": {"magnetic_order": "ferromagnetic", "kind_of_order_is_decided_in_this_method": false, "net_moment_μB_per_formula_unit": 1.0, "magnetisation_T": 0.093, "site_moments_μB": {"Np": 1.02, "O": -0.04}, "with_spin_orbit": {"sizes_of_spin_moments_μB": {"Np": 0.94}, "net_spin_moment_μB_per_formula_unit": 0.94}, "without_it_on_the_same_k_points": {"sizes_of_spin_moments_μB": {"Np": 1.02}, "net_spin_moment_μB_per_formula_unit": 1.0}, "list_of_orders": [{"order": "parallel spins", "energy_meV_per_magnetic_atom": 0}, {"order": "spins opposed in none of the Np–Np pairs at 5.25 Å and half at 6.04 Å", "energy_meV_per_magnetic_atom": 0.0}, {"order": "spins opposed in none of the Np–Np pairs at 5.25 Å and all at 6.04 Å", "energy_meV_per_magnetic_atom": 0.0}, {"order": "spins opposed in 2/3 of the Np–Np pairs at 5.25 Å and 1/3 at 6.04 Å", "energy_meV_per_magnetic_atom": 0.1}]}, "ground_state": {"method": "r²SCAN", "program": "dft", "energy_above_hull_meV_per_atom": 44}, "notes_on_the_results": {"notes": ["By their coarse meshes of k-points, the list's energies can be several meV off.", "The lowest orders that were compared lie within 1 meV per magnetic atom of each other, so in this method the crystal would order only below about 10 K, if at all, unless other pairs of spins couple more strongly.", "The magnetic order is undecided, since the lowest states are too close to rank with confidence. One of them has opposed spins and no net moment, and the values are for another.", "This is the lowest state found from seven collinear starts. The list's distances and energies, per Np, are from rougher runs with fewer k-points, on the structure relaxed from parallel spins. In the rougher runs, an opposed order at +0.2 meV per Np has a gap in r²SCAN that is 0.07 eV wider than parallel spins'. The list leaves out further states, from +0.2 up."]}}